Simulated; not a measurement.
{"material": "amorphous SiO₂/largely crystalline HfO₂ with an oxide layer of 50% La and 50% Zr", "family": "dipole layers between amorphous silica and largely crystalline hafnia", "design": {"dopant": "Zr", "codopant": "La", "share": 50}, "added_cations_1e14_per_cm2": {"La": 3.63, "Zr": 3.63}, "method": "Learned potentials made this structure. NEP89 quenched the two films, and PET-MAD relaxed them, and then, with every mass set to 25 u, melted the middle of the stack at 5000 K, held it at 3200 K for 4.5 ps, cooled it to 1400 K in 9 ps and then to 100 K, and relaxed it. r²SCAN at 500 eV (PAW, Γ point, dipole correction) then relaxed it for up to 12 steps, towards 0.12 eV/Å. Atoms tagged 0 stayed where the potentials put them, and those tagged 2 moved as one body. The undoped stacks' and crystalline oxides' values were calculated beforehand in the DFT code, with the same PAW files. A threshold shift is the vacuum step of a blank, which is the same stack with a layer of HfO₂, less this stack's.", "check_against_measurements": "This method missed its check: for six elements, differences between mean shifts were 0.32 V off, where 0.25 was allowed and predicting no change gives 0.44. That supports a large change's direction, and not its size. The other quantities are unchecked. No measured shift was compared for Zr.", "limits": "There is no silicon channel, gate metal or fixed charge, and the layer was put at the interface by hand. The potentials have no explicit long-range electrostatics. PET-MAD's energies favour large dipoles more than r²SCAN's do, so it probably exaggerates differences between layers. The slab's free faces can set its gap. The melt's height is fixed by an assumed volume for each oxide, which the added thickness mostly repeats.", "note": "This is one small glass. Its step scatters from glass to glass by 0.6 to 1.2 V, depending on the layer, so only the mean of many is a prediction. A state's shares are as the DFT code divides it among the atoms, and another division would give other shares.", "zero_of_the_shifts": "The blank only adds HfO₂ to HfO₂, which should shift nothing, yet its vacuum step lies 0.26 ± 0.05 V from that of the stack with no layer, for an unknown cause. So the zero of these shifts is unsure by about that much, and those from the blank were mostly more negative than the measured ones.", "threshold_shift_of_all_cells_V": {"mean": -0.437, "standard_error": 0.067, "cells": 128, "mean_from_the_stack_with_no_layer": -0.173}, "r2SCAN": {"vacuum_step_hafnia_less_silica_eV": -0.99, "slab_gap_eV": 4.153, "highest_filled_state_shares": {"O": 0.94, "Si": 0.0, "Hf": 0.05, "La": 0.0, "Zr": 0.0}, "lowest_empty_state_shares": {"O": 0.5, "Si": 0.0, "Hf": 0.4, "La": 0.03, "Zr": 0.07}, "threshold_shift_V": -0.008, "largest_force_left_eV_per_angstrom": 0.055, "dopants": {"La": {"effective_coordination_number": 5.56, "oxygen_bond_angstrom": 2.444, "share_of_its_oxygens_on_Si": 0.47, "share_of_its_oxygens_on_Hf": 0.37}, "Zr": {"effective_coordination_number": 4.85, "oxygen_bond_angstrom": 2.072, "share_of_its_oxygens_on_Si": 0.16, "share_of_its_oxygens_on_Hf": 0.63}}, "Si_O_Si_bridges": 43, "oxygens_on_one_Si": 10, "O_O_bonds": 0}, "structure_from_the_learned_potentials": {"cell_angstrom": [10.5, 10.5, 30.0], "elements": "O O Si Si Si Si O Si O O O Si O O O O O O O O Si Si Si Si O O O O O O O Si O O O O O O Si O Si O O O Si Si Si Si O O Si Si Si O O O Si O O O O O O Si Si Si O O O O O O Hf O O O Hf O Hf O O Hf Hf O Hf O O O O Hf O Hf Hf O O O O O O O O O O O O O O O O Hf O O Hf Hf O Hf O O O O Hf Hf Hf O Hf Hf Hf Hf O O O O O O Hf O O O O Hf Hf O O Hf O La O O O O O Zr Zr O La O O O Zr Zr O La O La O O", "tags": "0100001111100111010100100100001000100110110110111110111110110001001100001121112222212221222111221122212121111112122221121212122112112221121121211111111111111111111111", "positions_angstrom": [[1.488, 1.186, 7.232], [3.998, 1.57, 10.187], [5.208, 3.607, 6.576], [2.001, 6.512, 8.797], [0.108, 1.765, 7.927], [2.524, 10.424, 7.006], [8.67, 2.718, 11.108], [5.327, 8.761, 11.52], [1.698, 3.045, 13.942], [2.566, 0.827, 12.482], [4.481, 9.458, 12.811], [10.142, 4.735, 8.226], [2.964, 9.984, 8.525], [9.073, 0.093, 10.78], [4.453, 9.36, 10.307], [2.29, 4.884, 17.047], [0.076, 7.246, 5.433], [6.466, 6.957, 14.562], [6.92, 10.474, 6.445], [8.717, 7.58, 13.349], [5.449, 0.636, 6.779], [6.545, 5.991, 6.718], [3.975, 2.969, 11.034], [3.738, 6.014, 6.441], [5.057, 3.62, 8.193], [4.379, 4.43, 10.352], [7.717, 6.801, 5.962], [5.443, 2.107, 6.099], [2.614, 6.814, 5.608], [1.752, 9.341, 6.074], [2.237, 7.001, 10.312], [5.653, 4.68, 9.256], [9.348, 0.839, 7.417], [1.266, 7.563, 7.801], [8.871, 7.921, 10.698], [9.539, 5.99, 7.406], [3.376, 6.123, 8.026], [2.007, 8.709, 12.26], [8.301, 4.235, 10.729], [9.103, 8.836, 6.547], [2.857, 9.854, 13.021], [0.166, 1.748, 9.542], [10.342, 3.314, 7.446], [6.8, 9.41, 11.197], [5.721, 2.359, 13.784], [9.23, 7.217, 6.362], [1.715, 2.212, 12.592], [9.194, 6.93, 11.956], [2.424, 3.164, 11.465], [9.142, 4.566, 9.431], [9.763, 1.548, 10.884], [4.172, 0.146, 9.404], [1.864, 7.118, 11.903], [6.76, 4.213, 10.329], [8.542, 5.423, 11.818], [0.293, 6.676, 12.094], [7.936, 7.581, 14.783], [7.96, 9.428, 8.642], [0.19, 1.742, 12.196], [5.359, 7.207, 11.807], [6.523, 4.466, 6.15], [3.907, 4.44, 6.013], [3.986, 0.092, 6.259], [8.151, 9.344, 10.29], [1.427, 7.761, 6.184], [8.323, 10.082, 7.215], [4.934, 2.827, 12.376], [2.65, 6.187, 12.964], [5.176, 6.732, 6.251], [1.083, 5.178, 8.837], [6.45, 5.825, 8.368], [5.37, 0.556, 8.398], [7.56, 1.708, 20.437], [5.764, 2.911, 20.683], [7.518, 4.256, 22.745], [9.629, 3.855, 15.241], [5.738, 9.599, 19.246], [2.558, 1.849, 16.651], [7.518, 8.037, 24.124], [0.523, 6.79, 22.543], [4.018, 4.262, 22.755], [5.769, 5.373, 23.028], [4.016, 8.04, 24.13], [10.249, 5.942, 18.599], [5.768, 0.129, 23.037], [0.518, 4.261, 22.754], [9.268, 1.491, 24.517], [5.763, 0.356, 20.92], [2.267, 1.496, 24.524], [4.018, 2.792, 24.148], [5.768, 1.493, 24.514], [0.386, 6.807, 20.422], [7.672, 7.199, 20.332], [2.204, 0.24, 20.902], [2.268, 9.188, 24.561], [2.268, 3.941, 24.567], [5.879, 8.12, 20.665], [1.266, 7.97, 18.971], [9.264, 3.936, 24.566], [0.521, 9.515, 22.744], [4.011, 1.543, 22.561], [7.595, 9.101, 15.313], [2.267, 6.746, 24.508], [4.315, 3.123, 18.545], [7.517, 1.538, 22.559], [9.285, 0.48, 20.861], [4.076, 0.466, 18.953], [5.69, 5.552, 20.932], [9.267, 5.529, 20.892], [5.818, 4.414, 19.272], [9.241, 2.926, 20.628], [4.006, 6.791, 22.544], [2.332, 9.738, 19.067], [0.52, 8.038, 24.129], [5.77, 9.184, 24.556], [2.268, 0.134, 23.042], [7.518, 9.511, 22.738], [4.353, 5.829, 18.698], [8.902, 6.908, 15.906], [4.016, 9.515, 22.745], [10.196, 7.508, 17.296], [0.518, 2.791, 24.149], [4.062, 1.811, 20.458], [9.269, 6.741, 24.496], [0.404, 1.654, 20.314], [9.268, 5.372, 23.028], [2.268, 5.378, 23.033], [4.168, 6.846, 20.455], [7.446, 8.497, 18.592], [5.771, 3.938, 24.567], [5.4, 3.582, 14.835], [7.458, 5.689, 18.979], [5.766, 6.744, 24.495], [0.52, 1.543, 22.562], [7.518, 2.789, 24.145], [2.302, 6.022, 20.828], [9.406, 8.104, 20.485], [9.267, 9.182, 24.554], [7.42, 3.19, 18.747], [9.103, 4.314, 19.179], [9.27, 0.128, 23.038], [7.209, 0.569, 18.832], [7.516, 6.785, 22.541], [2.21, 3.207, 18.068], [9.958, 9.482, 17.078], [5.048, 9.023, 15.183], [7.326, 2.253, 13.547], [2.578, 9.258, 17.089], [4.016, 6.937, 15.72], [2.283, 2.754, 20.156], [1.011, 0.655, 18.548], [8.919, 2.127, 14.816], [1.431, 0.23, 16.174], [3.918, 8.339, 19.096], [4.911, 5.619, 13.474], [0.231, 3.171, 18.601], [5.739, 9.964, 17.114], [5.205, 1.022, 14.573], [7.989, 10.025, 17.141], [2.989, 6.906, 17.301], [7.804, 1.401, 16.322], [1.002, 5.007, 14.817], [1.199, 7.053, 16.205], [5.358, 1.832, 16.778], [2.613, 9.873, 14.616], [10.419, 0.834, 15.074]]}, "structure_after_r2SCAN": {"cell_angstrom": [10.5, 10.5, 30.0], "elements": "O O Si Si Si Si O Si O O O Si O O O O O O O O Si Si Si Si O O O O O O O Si O O O O O O Si O Si O O O Si Si Si Si O O Si Si Si O O O Si O O O O O O Si Si Si O O O O O O Hf O O O Hf O Hf O O Hf Hf O Hf O O O O Hf O Hf Hf O O O O O O O O O O O O O O O O Hf O O Hf Hf O Hf O O O O Hf Hf Hf O Hf Hf Hf Hf O O O O O O Hf O O O O Hf Hf O O Hf O La O O O O O Zr Zr O La O O O Zr Zr O La O La O O", "tags": "0100001111100111010100100100001000100110110110111110111110110001001100001121112222212221222111221122212121111112122221121212122112112221121121211111111111111111111111", "positions_angstrom": [[1.488, 1.186, 7.232], [4.001, 1.572, 10.162], [5.208, 3.607, 6.576], [2.001, 6.512, 8.797], [0.108, 1.765, 7.927], [2.524, 10.424, 7.006], [8.672, 2.697, 11.032], [5.357, 8.707, 11.448], [1.829, 2.981, 13.889], [2.522, 0.751, 12.32], [4.488, 9.409, 12.715], [10.142, 4.735, 8.226], [2.964, 9.984, 8.525], [9.097, 0.064, 10.788], [4.501, 9.332, 10.243], [2.442, 4.9, 16.861], [0.076, 7.246, 5.433], [6.572, 6.978, 14.464], [6.92, 10.474, 6.445], [8.814, 7.611, 13.236], [5.449, 0.636, 6.779], [6.545, 5.991, 6.718], [3.953, 2.983, 10.984], [3.738, 6.014, 6.441], [5.057, 3.62, 8.193], [4.359, 4.448, 10.321], [7.717, 6.801, 5.962], [5.443, 2.107, 6.099], [2.614, 6.814, 5.608], [1.752, 9.341, 6.074], [2.294, 6.997, 10.29], [5.653, 4.68, 9.256], [9.348, 0.839, 7.417], [1.266, 7.563, 7.801], [8.937, 7.884, 10.607], [9.539, 5.99, 7.406], [3.376, 6.123, 8.026], [1.992, 8.644, 12.235], [8.293, 4.219, 10.699], [9.103, 8.836, 6.547], [2.868, 9.812, 12.927], [0.188, 1.724, 9.54], [10.342, 3.314, 7.446], [6.844, 9.343, 11.186], [5.791, 2.322, 13.643], [9.23, 7.217, 6.362], [1.738, 2.166, 12.534], [9.243, 6.895, 11.87], [2.387, 3.132, 11.383], [9.118, 4.58, 9.406], [9.767, 1.53, 10.863], [4.172, 0.146, 9.404], [1.891, 7.063, 11.863], [6.747, 4.188, 10.325], [8.538, 5.41, 11.783], [0.33, 6.575, 12.003], [8.039, 7.601, 14.668], [7.96, 9.428, 8.642], [0.158, 1.772, 12.205], [5.377, 7.15, 11.71], [6.523, 4.466, 6.15], [3.907, 4.44, 6.013], [3.986, 0.092, 6.259], [8.187, 9.311, 10.272], [1.427, 7.761, 6.184], [8.323, 10.082, 7.215], [4.911, 2.835, 12.318], [2.673, 6.118, 12.909], [5.176, 6.732, 6.251], [1.083, 5.178, 8.837], [6.45, 5.825, 8.368], [5.37, 0.556, 8.398], [7.75, 1.732, 20.234], [5.964, 2.944, 20.485], [7.724, 4.277, 22.536], [9.673, 3.848, 14.87], [5.948, 9.612, 19.06], [2.694, 1.849, 16.52], [7.725, 8.058, 23.915], [0.73, 6.812, 22.334], [4.225, 4.283, 22.546], [5.976, 5.394, 22.819], [4.223, 8.061, 23.921], [10.462, 5.912, 18.388], [5.975, 0.15, 22.828], [0.725, 4.282, 22.545], [9.475, 1.512, 24.308], [5.972, 0.381, 20.716], [2.474, 1.517, 24.315], [4.225, 2.813, 23.939], [5.975, 1.514, 24.305], [0.602, 6.782, 20.21], [7.89, 7.222, 20.122], [2.406, 0.239, 20.703], [2.475, 9.209, 24.352], [2.475, 3.962, 24.358], [6.091, 8.127, 20.465], [1.496, 7.936, 18.752], [9.471, 3.958, 24.357], [0.728, 9.536, 22.535], [4.217, 1.564, 22.352], [7.732, 9.134, 15.148], [2.473, 6.767, 24.299], [4.494, 3.149, 18.372], [7.723, 1.56, 22.35], [9.477, 0.491, 20.656], [4.275, 0.481, 18.765], [5.892, 5.571, 20.728], [9.48, 5.533, 20.681], [6.014, 4.448, 19.075], [9.432, 2.94, 20.424], [4.213, 6.812, 22.335], [2.544, 9.741, 18.887], [0.727, 8.059, 23.92], [5.977, 9.205, 24.347], [2.475, 0.155, 22.833], [7.725, 9.532, 22.529], [4.544, 5.847, 18.493], [9.009, 6.909, 15.776], [4.223, 9.536, 22.536], [10.325, 7.515, 17.136], [0.725, 2.812, 23.94], [4.263, 1.834, 20.256], [9.476, 6.762, 24.287], [0.589, 1.648, 20.104], [9.475, 5.393, 22.819], [2.474, 5.399, 22.824], [4.378, 6.862, 20.252], [7.662, 8.524, 18.407], [5.978, 3.959, 24.358], [5.593, 3.559, 14.709], [7.662, 5.712, 18.781], [5.973, 6.765, 24.286], [0.727, 1.564, 22.353], [7.725, 2.81, 23.936], [2.517, 6.017, 20.629], [9.644, 8.098, 20.227], [9.474, 9.203, 24.345], [7.6, 3.205, 18.534], [9.296, 4.308, 18.968], [9.476, 0.149, 22.828], [7.415, 0.597, 18.631], [7.723, 6.806, 22.332], [2.401, 3.231, 17.888], [10.14, 9.487, 16.89], [5.116, 9.066, 15.084], [7.367, 2.135, 13.316], [2.785, 9.266, 16.915], [4.117, 6.933, 15.538], [2.465, 2.747, 19.968], [1.169, 0.609, 18.358], [9.046, 2.083, 14.498], [1.521, 0.236, 16.071], [4.125, 8.361, 18.923], [4.996, 5.622, 13.465], [0.414, 3.148, 18.396], [5.945, 9.992, 16.957], [5.249, 1.014, 14.452], [8.177, 10.074, 16.936], [3.1, 6.906, 17.138], [7.977, 1.415, 16.08], [1.081, 5.01, 14.642], [1.312, 7.063, 16.03], [5.573, 1.867, 16.638], [2.676, 9.882, 14.51], [10.552, 0.837, 14.915]]}, "run_times": ["melt and quench of 2 cells with the learned potential PET-MAD, 64 runs (166 atoms): 2,901 to 5,282 s each on 4 vCPUs (AMD EPYC, Intel Xeon).", "r²SCAN relaxation, 128 runs (166 atoms): 140 to 1,942 s each on 16 vCPUs (AMD EPYC, Intel Xeon).", "HSE06 single point, 4 runs (166 atoms): 425 to 568 s each on 16 vCPUs (AMD EPYC)."]}